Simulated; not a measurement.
{"formula": "SiO2", "space_group": "Cc", "property": "Bader charges", "method": {"name": "r²SCAN, with Bader's analysis of the density", "program": "our DFT code", "known_error": "In our tests on over 100 crystals, our DFT code's and VASP's mean charges of an element differed by 0.01 e in the median, and by about 0.3 e at most, in perchlorates, where our DFT code's match a calculation with all the electrons."}, "notes": ["A Bader charge is not an oxidation state: in a salt it's usually smaller, and in an alloy it also counts how the atoms share the space.", "Our own script averages the atoms' charges, and gives any maximum of the density on a bond between two like atoms of a non-metal or metalloid to those atoms.", "The remaining notes are on the crystal's structure and ground state.", "The gap in r²SCAN is typically 20 to 30% too narrow, by our tests."], "caution": "The crystal's structure or ground state is in some doubt; see the notes after the results.", "structure": {"cell": {"a": 5.057, "b": 8.607, "c": 8.279, "beta": 91.99}, "sites": [["Si", "4a", 0, 0.1255, 0], ["Si", "4a", 0.0026, 0.2103, 0.6257], ["O", "4a", 0.2988, 0.1554, 0.0672], ["O", "4a", 0.3003, 0.2716, 0.6038], ["O", "4a", 0.4401, 0.4424, 0.0177], ["O", "4a", 0.4638, 0.3282, 0.3129]], "relaxed_in": "r²SCAN", "starting_structure": "a calculated one from the Materials Project"}, "values": {"mean_charges_e": {"Si": 3.37, "O": -1.68}, "mean_basin_volumes_Å3": {"Si": 2.7, "O": 19.0}}, "ground_state": {"method": "r²SCAN", "program": "our DFT code", "energy_above_hull_meV_per_atom": 8, "magnetic_order": "none"}, "notes_on_the_results": {"notes": ["The basins leave out 10% of the cell, where the density is under 0.001 electrons per bohr³.", "The remaining notes are on the crystal's structure and ground state.", "The crystal lies 8 meV per atom above another structure of this formula, a measured one (COD 9005017) in space group P3_221."]}, "run_times": {"this_property": ["Our DFT code, r²SCAN single point with Bader charges (12 atoms, 240 k-points): 24 s on 4 vCPUs (Intel Xeon)."]}}